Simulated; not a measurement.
{"formula": "Hf2V3Ga", "space_group": "R-3m", "property": "plasma frequency and Fermi velocity", "method": {"name": "r²SCAN", "program": "The DFT code and BoltzTraP2 26.3.1", "known_error": "In our tests on 28 metals, its plasma frequencies missed the measured ones by 13% in the median and were mostly too high, most of all in the magnets Fe and FeSn, at 1.7 and 2.6 times the measured."}, "notes": ["BoltzTraP2 interpolated the bands from 1550 irreducible k-points. The sums over the Fermi surface are at 300 K, without spin–orbit coupling, averaged over magnetic domains. The plasma frequency is Drude's, unscreened. All electrons are taken to have one mean free path λ, which isn't calculated. Correlations that make electrons heavier are left out.", "These are the figures of the magnetic order that is given, and can change much with that order.", "The remaining notes are on the crystal's structure and ground state.", "r²SCAN can give a metal moments that are too large, or that the real one lacks, and can choose the wrong order."], "caution": "The crystal's structure or ground state is in some doubt; see the notes after the results.", "values": {"plasma_frequency_eV": 3.65, "rms_fermi_velocity_1e5_m_per_s": 2.74, "resistivity_times_mean_free_path_1e-16_ohm_m2": 11.0, "lowest_plasma_frequency_eV": 3.5, "highest_plasma_frequency_eV": 3.94, "resistivity_times_mean_free_path_along_best_axis_1e-16_ohm_m2": 9.38, "resistivity_times_mean_free_path_along_worst_axis_1e-16_ohm_m2": 12.0, "spin_polarisation_of_current_percent": 7}, "structure": {"cell": {"a": 5.185, "c": 12.969}, "sites": [["Hf", "6c", 0, 0, 0.3753], ["V", "9d", 0.5, 0, 0.5], ["Ga", "3a", 0, 0, 0]], "relaxed_in": "r²SCAN", "starting_structure": "a calculated one from the Alexandria database"}, "ground_state": {"method": "r²SCAN", "program": "dft", "energy_above_hull_meV_per_atom": 40, "magnetic_order": "ferrimagnetic"}, "notes_on_the_results": {"notes": ["The plasma frequency is 3.50 eV in the ab plane and 3.94 along c, with a root mean square of 3.65.", "The resistivity times λ is 12.0 × 10⁻¹⁶ Ω m² in the ab plane and 9.38 along c, with a harmonic mean of 11.0.", "The mean plasma frequency is 2.67 eV for the majority spin and 2.49 eV for the minority spin, which add in squares. In these sums the two spins have 0.58 and 0.56 states per eV and atom, with root-mean-square velocities of 2.80 and 2.67 × 10⁵ m/s. With one relaxation time, the current's spin polarisation is 7%, in favour of the majority spin.", "The remaining notes are on the crystal's structure and ground state.", "A non-collinear magnetic order, of which none was calculated, is likely to be lower.", "In its magnetic order, a distortion strains the crystal by up to 0.9%, which is averaged out in the structure that is given."]}, "run_times": {"this_property": ["r²SCAN single point with band energies, 6 runs (6 atoms, 1,024 k-points, spin-polarised): from 30 s (bands at 205 k-points) to 39 s (bands at 544 k-points) on 16 vCPUs (AMD EPYC), summing to 3.4 min.", "BoltzTraP2, band interpolation and Boltzmann transport, 3 runs (6 atoms, 11 bands): from 6 s (205 irreducible k-points) to 15 s (1,550 irreducible k-points) on 4 vCPUs (AMD EPYC), summing to 27 s.", "Together these used 56 vCPU-minutes."]}}